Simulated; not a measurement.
{"formula": "YbTe", "space_group": "Fm-3m", "property": "the elastic constants, and the bulk, shear and Young's moduli", "method": {"name": "small strains, starting from the crystal as relaxed in MS2", "program": "VASP 6.6.1", "run_in": "MS2", "as_run": ["VASP strained the relaxed crystal, in MS2."], "in_general": "The cell is strained slightly along each independent direction, its atoms are relaxed, and the elastic constants are read from the stresses, in the ground state's own method and magnetic order. The moduli are Hill's means for a dense polycrystal at 0 K. They say how a perfect crystal gives at first, and nothing of when it yields or breaks. Our DFT code, VASP or ABINIT gives the forces and stresses, and our own scripts fit the constants to them. Outside our DFT code they also relax the atoms, and they correct VASP's stress for its cutoff."}, "notes": ["VASP strained the relaxed crystal, in MS2."], "structure": {"cell": {"a": 6.18}, "sites": [["Yb", "4a", 0, 0, 0], ["Te", "4b", 0.5, 0.5, 0.5]], "relaxed_in": "MS2", "starting_structure": "a measured one from the Crystallography Open Database"}, "values": {"bulk_modulus_in_GPa": 44, "shear_modulus_in_GPa": 31, "Young's_modulus_in_GPa": 76}, "notes_on_the_results": {"notes": ["Elastic constants in GPa (atoms relaxed under strains of about 2%): C₁₁ = 123, C₁₂ = 4.5, C₄₄ = 20.0.", "A polycrystal, by Hill's mean: bulk modulus 43.9 GPa, shear modulus 31.4 GPa, Young's modulus 76.0 GPa, Poisson's ratio 0.21."]}, "run_times": {"this_calculation": ["The learned potential PET-OMat, finite-difference Hessian to precondition DFT's relaxation, 2 runs (2 atoms): 1 s each on 4 vCPUs (Intel Xeon).", "VASP, MS2 relaxation in a fixed cell for the elastic constants, 2 runs (2 atoms, 19×19×19 k-mesh, 1 step): 8.5 to 11 min each on 16 vCPUs (Intel Xeon).", "Together these used 5.1 vCPU-hours."]}}